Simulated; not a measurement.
{"formula": "CsHgF3", "space_group": "Pm-3m", "property": "Bader charges", "method": {"name": "r²SCAN, with Bader's analysis of the density", "program": "our DFT code", "known_error": "In our tests on over 100 crystals, our DFT code's and VASP's mean charges of an element differed by 0.01 e in the median, and by about 0.3 e at most, in perchlorates, where our DFT code's match a calculation with all the electrons."}, "notes": ["A Bader charge is not an oxidation state: in a salt it's usually smaller, and in an alloy it also counts how the atoms share the space.", "Our own script averages the atoms' charges, and gives any maximum of the density on a bond between two like atoms of a non-metal or metalloid to those atoms.", "The values leave out spin–orbit coupling.", "The remaining notes are on the crystal's structure and ground state.", "The gap of a halide in r²SCAN is typically 25 to 35% too narrow, by our tests.", "With spin–orbit coupling a gap in r²SCAN is usually too narrow, so it needn't be nearer the real one than the gap without."], "values": {"mean_charges_e": {"Cs": 0.92, "Hg": 1.32, "F": -0.75}, "mean_basin_volumes_Å3": {"Cs": 33.6, "Hg": 17.5, "F": 15.1}}, "structure": {"cell": {"a": 4.586}, "sites": [["Cs", "1a", 0, 0, 0], ["Hg", "1b", 0.5, 0.5, 0.5], ["F", "3c", 0, 0.5, 0.5]], "relaxed_in": "r²SCAN", "starting_structure": "a measured one from the Crystallography Open Database"}, "ground_state": {"method": "r²SCAN", "program": "our DFT code", "energy_above_hull_meV_per_atom": 0, "magnetic_order": "none"}, "run_times": {"this_property": ["Our DFT code, r²SCAN single point with Bader charges (5 atoms, 500 k-points): 3 s on 4 vCPUs (AMD EPYC)."]}}